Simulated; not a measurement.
{"series": "Core levels after adsorption of H2S and the thiols, RSH, on bare Si(100), with buckled dimers (p(2×2))", "what_changes": "the group R", "about": "These values are gathered from the members' own records, and the series may have further members that aren't given here. A pair of members is compared in the methods that have both. The methods disagree on it if two put it in opposite orders, each by more than any stated margin, and it's otherwise too close to tell if one is within that margin. Signs are counted likewise. A percentage is null where the mean size is within the margin. Agreement between methods doesn't show that they're right.", "quantities": [{"quantity": "S 2p3/2 binding energy from the clean face's vacuum level, in eV", "methods_and_checks": ["Plane-wave PAW DFT in VASP 6.6.1, as the difference of total energies with and without a core hole, corrected on a surface for the hole's periodic images. Each functional takes the same structure, which r²SCAN+rVV10 in our DFT code relaxed, mostly from a learned potential's proposal. Each element's binding energies are tied to one measured line, so the functionals' agreement on their size shows little, and it's their changes between members that test them. The runs have a frozen core, and on our test molecules r²SCAN's 2p shifts of Al, Si, P and S were on average 6 to 7% larger than all-electron PySCF's, by up to 0.6 eV, and some metals' were off by as large a share or more. A small shift whose initial- and final-state parts nearly cancel can be off by a larger one. A member with unlike atoms of an element gives the sort that its note names. Unless the quantity names an element, that atom can be of another element from one member to the next, as the one that binds comes first. Outside metals each face has its own zero, its vacuum level, so a change of binding energy between faces includes that of their potentials, and spectra wouldn't show it as it stands. Members can differ in their site and coverage, and their own records have the known errors."], "members": [{"member": "H2S", "note": "2p3/2 of S in H2S, bonded to 2 H, and to Si of the surface; its sort is unchecked against measurements", "r²SCAN": 169.56, "HSE06": 169.64, "PBEsol": 169.36}, {"member": "MeSH", "note": "2p3/2 of S in MeSH, bonded to H and C, and to Si of the surface; its sort is unchecked against measurements", "r²SCAN": 169.41, "HSE06": 169.49, "PBEsol": 169.27}, {"member": "EtSH", "note": "2p3/2 of S in EtSH, bonded to H and C, and to Si of the surface; its sort is unchecked against measurements", "r²SCAN": 169.25, "HSE06": 169.32, "PBEsol": 169.12}, {"member": "BuSH", "note": "2p3/2 of S in BuSH, bonded to H and C, and to Si of the surface; its sort is unchecked against measurements", "r²SCAN": 169.39, "HSE06": 169.45, "PBEsol": 169.25}], "agreement": {"margin": 0.1, "all methods": {"on_each_member's_sign": {"agree": 4, "disagree": 0}, "on_each_pair's_order": {"agree": 4, "disagree": 0, "too_close_to_tell": 2}}, "HSE06 against r²SCAN": {"on_each_member's_sign": {"agree": 4, "disagree": 0}, "on_each_pair's_order": {"agree": 5, "disagree": 0, "too_close_to_tell": 1}, "mean_difference": 0.0725, "mean_absolute_difference_as_percent_of_the_mean_size": 0.0, "mean_absolute_difference_in_changes_between_members_as_percent_of_their_mean_size": 7.4}, "PBEsol against r²SCAN": {"on_each_member's_sign": {"agree": 4, "disagree": 0}, "on_each_pair's_order": {"agree": 4, "disagree": 0, "too_close_to_tell": 2}, "mean_difference": -0.152, "mean_absolute_difference_as_percent_of_the_mean_size": 0.1, "mean_absolute_difference_in_changes_between_members_as_percent_of_their_mean_size": 22.1}}}, {"quantity": "shift of the named atom's line from the free molecule's, in eV", "methods_and_checks": ["Plane-wave PAW DFT in VASP 6.6.1, as the difference of total energies with and without a core hole, corrected on a surface for the hole's periodic images. Each functional takes the same structure, which r²SCAN+rVV10 in our DFT code relaxed, mostly from a learned potential's proposal. Each element's binding energies are tied to one measured line, so the functionals' agreement on their size shows little, and it's their changes between members that test them. The runs have a frozen core, and on our test molecules r²SCAN's 2p shifts of Al, Si, P and S were on average 6 to 7% larger than all-electron PySCF's, by up to 0.6 eV, and some metals' were off by as large a share or more. A small shift whose initial- and final-state parts nearly cancel can be off by a larger one. A member with unlike atoms of an element gives the sort that its note names. Unless the quantity names an element, that atom can be of another element from one member to the next, as the one that binds comes first. Outside metals each face has its own zero, its vacuum level, so a change of binding energy between faces includes that of their potentials, and spectra wouldn't show it as it stands. Members can differ in their site and coverage, and their own records have the known errors."], "members": [{"member": "H2S", "note": "2p3/2 of S in H2S, bonded to 2 H, and to Si of the surface; counted from free H2S's S bonded to 2 H; its sort is unchecked against measurements", "r²SCAN": -0.65, "HSE06": -0.56, "PBEsol": -0.84}, {"member": "MeSH", "note": "2p3/2 of S in MeSH, bonded to H and C, and to Si of the surface; counted from free MeSH's S bonded to H and C; its sort is unchecked against measurements", "r²SCAN": -0.05, "HSE06": 0.02, "PBEsol": -0.23}, {"member": "EtSH", "note": "2p3/2 of S in EtSH, bonded to H and C, and to Si of the surface; counted from free EtSH's S bonded to H and C; its sort is unchecked against measurements", "r²SCAN": 0.07, "HSE06": 0.13, "PBEsol": -0.1}, {"member": "BuSH", "note": "2p3/2 of S in BuSH, bonded to H and C, and to Si of the surface; counted from free BuSH's S bonded to H and C; its sort is unchecked against measurements", "r²SCAN": 0.34, "HSE06": 0.38, "PBEsol": 0.16}], "agreement": {"margin": 0.1, "all methods": {"on_each_member's_sign": {"agree": 2, "disagree": 0, "too_close_to_tell": 2}, "on_each_pair's_order": {"agree": 6, "disagree": 0}}, "HSE06 against r²SCAN": {"on_each_member's_sign": {"agree": 2, "disagree": 0, "too_close_to_tell": 2}, "on_each_pair's_order": {"agree": 6, "disagree": 0}, "mean_difference": 0.065, "mean_absolute_difference_as_percent_of_the_mean_size": 23.4, "mean_absolute_difference_in_changes_between_members_as_percent_of_their_mean_size": 5.2}, "PBEsol against r²SCAN": {"on_each_member's_sign": {"agree": 2, "disagree": 0, "too_close_to_tell": 2}, "on_each_pair's_order": {"agree": 6, "disagree": 0}, "mean_difference": -0.18, "mean_absolute_difference_as_percent_of_the_mean_size": 64.9, "mean_absolute_difference_in_changes_between_members_as_percent_of_their_mean_size": 1.9}}}, {"quantity": "shift from the substrate's own line, of a surface atom that the species has changed, in eV", "methods_and_checks": ["Plane-wave PAW DFT in VASP 6.6.1, as the difference of total energies with and without a core hole, corrected on a surface for the hole's periodic images. Each functional takes the same structure, which r²SCAN+rVV10 in our DFT code relaxed, mostly from a learned potential's proposal. Each element's binding energies are tied to one measured line, so the functionals' agreement on their size shows little, and it's their changes between members that test them. The runs have a frozen core, and on our test molecules r²SCAN's 2p shifts of Al, Si, P and S were on average 6 to 7% larger than all-electron PySCF's, by up to 0.6 eV, and some metals' were off by as large a share or more. A small shift whose initial- and final-state parts nearly cancel can be off by a larger one. A member with unlike atoms of an element gives the sort that its note names. Unless the quantity names an element, that atom can be of another element from one member to the next, as the one that binds comes first. Outside metals each face has its own zero, its vacuum level, so a change of binding energy between faces includes that of their potentials, and spectra wouldn't show it as it stands. Members can differ in their site and coverage, and their own records have the known errors."], "members": [{"member": "H2S", "note": "2p3/2 of surface Si bonded to 3 Si, and to S of the species; its sort is unchecked against measurements", "r²SCAN": 0.69, "HSE06": 0.74, "PBEsol": 0.65}, {"member": "MeSH", "note": "2p3/2 of surface Si bonded to 3 Si, and to S of the species; its sort is unchecked against measurements", "r²SCAN": 0.63, "HSE06": 0.67, "PBEsol": 0.59}, {"member": "EtSH", "note": "2p3/2 of surface Si bonded to 3 Si, and to S of the species; its sort is unchecked against measurements", "r²SCAN": 0.61, "HSE06": 0.66, "PBEsol": 0.58}, {"member": "BuSH", "note": "2p3/2 of surface Si bonded to 3 Si, and to S of the species; its sort is unchecked against measurements", "r²SCAN": 0.64, "HSE06": 0.68, "PBEsol": 0.59}], "agreement": {"margin": 0.1, "all methods": {"on_each_member's_sign": {"agree": 4, "disagree": 0}, "on_each_pair's_order": {"agree": 0, "disagree": 0, "too_close_to_tell": 6}}, "HSE06 against r²SCAN": {"on_each_member's_sign": {"agree": 4, "disagree": 0}, "on_each_pair's_order": {"agree": 0, "disagree": 0, "too_close_to_tell": 6}, "mean_difference": 0.045, "mean_absolute_difference_as_percent_of_the_mean_size": 7.0, "mean_absolute_difference_in_changes_between_members_as_percent_of_their_mean_size": null}, "PBEsol against r²SCAN": {"on_each_member's_sign": {"agree": 4, "disagree": 0}, "on_each_pair's_order": {"agree": 0, "disagree": 0, "too_close_to_tell": 6}, "mean_difference": -0.04, "mean_absolute_difference_as_percent_of_the_mean_size": 6.2, "mean_absolute_difference_in_changes_between_members_as_percent_of_their_mean_size": null}}}, {"quantity": "C 1s binding energy from the clean face's vacuum level, in eV", "methods_and_checks": ["Plane-wave PAW DFT in VASP 6.6.1, as the difference of total energies with and without a core hole, corrected on a surface for the hole's periodic images. Each functional takes the same structure, which r²SCAN+rVV10 in our DFT code relaxed, mostly from a learned potential's proposal. Each element's binding energies are tied to one measured line, so the functionals' agreement on their size shows little, and it's their changes between members that test them. The runs have a frozen core, and on our test molecules r²SCAN's 2p shifts of Al, Si, P and S were on average 6 to 7% larger than all-electron PySCF's, by up to 0.6 eV, and some metals' were off by as large a share or more. A small shift whose initial- and final-state parts nearly cancel can be off by a larger one. A member with unlike atoms of an element gives the sort that its note names. Unless the quantity names an element, that atom can be of another element from one member to the next, as the one that binds comes first. Outside metals each face has its own zero, its vacuum level, so a change of binding energy between faces includes that of their potentials, and spectra wouldn't show it as it stands. Members can differ in their site and coverage, and their own records have the known errors."], "members": [{"member": "MeSH", "note": "1s of C in MeSH, bonded to 3 H and S; its own record has a doubt; its sort is unchecked against measurements. Its energy was slow to settle, probably as electrons drifted into a level that the hole pulls down, so every functional's value may include some or all of that transfer.", "HSE06": 290.81, "PBEsol": 290.6}, {"member": "EtSH", "note": "1s of C in EtSH, bonded to 2 H, C and S; its own record has a doubt; its sort is unchecked against measurements. Its energy was slow to settle, probably as electrons drifted into a level that the hole pulls down, so every functional's value may include some or all of that transfer.", "HSE06": 290.82, "PBEsol": 290.64}, {"member": "BuSH", "note": "1s of C in BuSH, bonded to 2 H, C and S; its own record has a doubt; its sort is unchecked against measurements. Its energy was slow to settle, probably as electrons drifted into a level that the hole pulls down, so every functional's value may include some or all of that transfer.", "r²SCAN": 290.59, "HSE06": 290.66, "PBEsol": 290.49}]}]}